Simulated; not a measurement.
{"formula": "BaAgGa2Sn", "space_group": "Imm2", "property": "Mössbauer parameters", "of": {"nucleus": "119Sn"}, "method": {"name": "r²SCAN", "program": "dft", "known_error": "In our tests its isomer shifts missed 27 measured ones by 0.12 mm/s on average, and its splittings were typically a quarter off, and too large for tin(II)."}, "notes": ["The parameters are for atoms at rest. Velocities are for the γ ray of 23.87 keV. The splitting has the sign of eQVzz, for the excited level's tabulated quadrupole moment Q of −132 mb (Stone, IAEA, INDC(NDS)-0833, 2021).", "The isomer shift is against CaSnO₃ or SnO₂, from the density at the nucleus by a straight line that is fitted to the measured shifts of 27 sites. How well it ranks similar crystals hasn't been tested.", "Spin–orbit coupling is left out, which can move the gradients at and beside Sn. In our tests it moved some heavy elements' by next to nothing, and Bi's in Bi₂Se₃ by over half."], "structure": {"cell": {"a": 4.565, "b": 4.763, "c": 11.442}, "sites": [["Ba", "2a", 0, 0, 0], ["Ag", "2a", 0, 0, 0.3786], ["Ga", "2a", 0, 0, 0.6089], ["Ga", "2b", 0, 0.5, 0.7455], ["Sn", "2b", 0, 0.5, 0.2498]], "relaxed_in": "r²SCAN", "starting_structure": "a calculated one from the Alexandria database"}, "values": {"sites": {"Sn": {"isomer_shift_mm_per_s": 2.12, "quadrupole_splitting_mm_per_s": 1.02, "Vzz_1e21_V_per_m2": -12.3, "asymmetry": 0.03, "Vzz_axis": "along c"}}}, "ground_state": {"method": "r²SCAN", "program": "dft", "energy_above_hull_meV_per_atom": 43, "magnetic_order": "none"}, "notes_on_the_results": {"notes": ["By Löwdin's projections, Sn's valence shell holds 1.36 s and 2.65 p electrons, of which the p orbital along the axis of Vzz holds 0.99 electrons, and the two across it 0.83 each on average. These counts move charge from anions to cations, so they compare only between sites with like neighbours, and to about 0.03 electron. In our tests an imbalance of under 0.2 electron followed the gradient poorly. In a few test crystals an s electron was worth about +3.6 mm/s of shift, and a p electron −0.4."]}, "run_times": {"this_property": ["r²SCAN single point with electric field gradients (5 atoms, 3,087 k-points): 26 s on 16 vCPUs (AMD EPYC).", "r²SCAN single point with electric field gradients (5 atoms, 1,600 k-points): 50 s on 4 vCPUs (AMD EPYC).", "r²SCAN single point (5 atoms, 864 k-points): 47 s on 4 vCPUs (AMD EPYC).", "Together these used 13 vCPU-minutes."]}}